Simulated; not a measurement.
{"formula": "Li3MnRhO6", "space_group": "C2", "property": "magnetic ground state among collinear orders", "method": {"name": "r²SCAN+U (U = 1.7 eV on Mn)", "program": "dft", "known_error": "On oxides and halides with a U in our tests, it told rightly whether a magnet has a net moment or is an antiferromagnet in 158 of 184, missed measured ordered moments by 0.3 μB on average, and gave an order to 10 of 11 that really have none. Its competing phases and elements may have used any of our builds. Put on one zero, their energies agreed within 0.13 meV per atom in nine of ten, but about one magnetic run in fifty ended in another state."}, "notes": ["The moments are spins alone, and a site's is that within a sphere whose radius is about 0.4 of its atom's shortest bond. That holds only a third to three quarters of a 4d or 5d ion's spin.", "A label such as O1 counts that element's sites, in the structure's order."], "caution": "Some of these results are doubtful; see the notes after them.", "values": {"magnetic_order": "ferrimagnetic", "kind_of_order_is_decided_in_this_method": true, "net_moment_μB_per_formula_unit": 1.0, "magnetisation_T": 0.11, "site_moments_μB": {"Mn": 2.62, "Rh": -0.87, "O1": -0.17, "O2": -0.19, "O3": -0.04}, "list_of_orders": [{"order": "the ground state's order (spins opposed in all of the Mn–Rh pairs at 2.86 Å, all at 2.90 Å and none of the Mn–Mn pairs at 5.00 Å)", "energy_meV_per_magnetic_atom": -15.7}, {"order": "spins opposed in all of the Mn–Rh pairs at 2.86 Å, all at 2.90 Å and all of the Mn–Mn pairs at 5.00 Å", "energy_meV_per_magnetic_atom": -12.6}, {"order": "spins opposed in none of the Mn–Rh pairs at 2.86 Å, none at 2.90 Å and all of the Mn–Mn pairs at 5.00 Å", "energy_meV_per_magnetic_atom": -3.0}, {"order": "parallel spins", "energy_meV_per_magnetic_atom": 0}]}, "structure": {"cell": {"a": 4.911, "b": 8.862, "c": 5.001, "beta": 106.57}, "sites": [["Li", "2a", 0, 0, 0], ["Li", "2a", 0, 0.3249, 0], ["Li", "2b", 0, 0.1476, 0.5], ["Mn", "2b", 0, 0.4897, 0.5], ["Rh", "2b", 0, 0.8118, 0.5], ["O", "4c", 0.2189, 0.6461, 0.7187], ["O", "4c", 0.2376, 0.3378, 0.7187], ["O", "4c", 0.2529, 0.4717, 0.2775]], "relaxed_in": "r²SCAN+U (U = 1.7 eV on Mn)", "starting_structure": "a calculated one from the Open Quantum Materials Database"}, "ground_state": {"method": "r²SCAN+U", "program": "dft", "energy_above_hull_meV_per_atom": 76}, "notes_on_the_results": {"notes": ["By their coarse meshes of k-points, the list's energies can be several meV off.", "Spins are opposed in all of the Mn–Rh pairs at 2.85 Å and in all at 2.92 Å.", "This is the lowest state found from 18 collinear starts. The list's distances and energies, per Mn or Rh atom, are from rougher runs with fewer k-points, on the structure relaxed from parallel spins. With the two compared states relaxed and with the full k-points, this state lies 24 meV per Mn or Rh atom below parallel spins. The list leaves out further states, from −2.0 up.", "The electrons with a U may settle in several states, and this is the lowest that a search found in this cell.", "The crystal has moments on Rh, which has no U, and in our tests on such compounds so narrow a gap in r²SCAN+U was typically a seventh of HSE06's.", "The ground state leaves out spin–orbit coupling, which is strong on Rh, and can change or remove the moments, and with them the order and any gap."]}}